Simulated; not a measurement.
{"formula": "TaV5Rh2", "space_group": "P-4m2", "property": "relaxed structure and formation energy", "method": {"name": "r²SCAN", "program": "dft", "known_error": "On alloys and other crystals with few anions or none in our tests, it missed measured formation enthalpies by 0.05 eV per atom and volumes by 1.5% on average. Its competing phases and elements may have used any of our builds. Put on one zero, their energies agreed within 0.13 meV per atom in nine of ten, but about one magnetic run in fifty ended in another state."}, "notes": ["A learned potential took the relaxation's first steps, and DFT finished it. No distortion of lower symmetry was looked for, except any that an order of spins or orbitals brings, so the crystal may be unstable against one.", "The values with spin–orbit coupling rest on a further run, with no atom moved. All the others leave it out.", "The hull is built from a list of measured and predicted phases of these elements, in the same method. Most of those were relaxed by a learned potential and then loosely by DFT, which in a few left the potential's cell as it was.", "In our tests the cohesive energies of 22 transition metals missed by 0.4 eV per atom on average, and a compound carries its elements' errors in proportion.", "The states at the Fermi level are averaged over about 0.1 eV.", "A label such as V1 counts that element's sites, in the structure's order.", "The formation energy is relative to bcc Ta, bcc V and fcc Rh.", "Our list of phases has no other structure of this formula, so none was compared."], "values": {"formation_energy_eV_per_atom": -0.336, "energy_above_hull_meV_per_atom": 30, "cohesive_energy_eV_per_atom": 5.61, "band_gap_eV": 0.0, "states_at_fermi_level_per_eV_per_atom": 0.52, "unenhanced_sommerfeld_coefficient_mJ_per_K2_per_mol_of_atoms": 1.22, "density_g_per_cm3": 9.5, "volume_Å3_per_atom": 14.02, "magnetic_order": "none", "formation_energy_with_spin_orbit_eV_per_atom": -0.338, "band_gap_with_spin_orbit_eV": 0.0, "states_at_fermi_level_with_spin_orbit_per_eV_per_atom": 0.53, "dimensions_of_bonding": 3, "is_polar": false, "nearest_neighbours_Å": {"V–V": 2.39, "Ta–V": 2.43, "V–Rh": 2.68}, "neighbours": {"Ta": "10 V (2 at 2.43 and 8 at 2.96 Å) and 4 Rh at 2.70 Å", "V1": "2 Ta at 2.43 Å (180° apart), 4 Rh at 2.68 Å and 8 V at 2.94 Å", "V2": "8 V (2 at 2.39 to 2.41 and 6 at 2.93 to 2.99 Å), 4 Rh (3 at 2.68 and 1 at 2.75 Å) and 2 Ta at 2.96 Å", "Rh": "10 V (8 at 2.68 and 2 at 2.75 Å) and 2 Ta at 2.70 Å [icosahedron]"}, "lowest_mixture_of_other_formulas": [{"formula": "V3Rh", "space_group": "Pm-3n", "share_of_atoms": 0.625, "formation_energy_eV_per_atom": -0.365, "structure_is_from": "the Materials Project"}, {"formula": "Ta2V3Rh", "space_group": "P6_3/mmc", "share_of_atoms": 0.312, "formation_energy_eV_per_atom": -0.314, "structure_is_by_analogy": true}, {"formula": "TaRh2", "space_group": "I4_1/amd", "share_of_atoms": 0.062, "formation_energy_eV_per_atom": -0.633, "structure_is_from": "our own calculations"}], "energy_above_that_mixture_meV_per_atom": 30}, "structure": {"cell": {"a": 4.8, "c": 4.869}, "sites": [["Ta", "1a", 0, 0, 0], ["V", "1d", 0, 0, 0.5], ["V", "4k", 0.2511, 0.5, 0.2536], ["Rh", "2g", 0, 0.5, 0.7454]], "relaxed_in": "r²SCAN", "before_relaxation": {"source": "a calculated one from the Open Quantum Materials Database", "space_group": "P-4m2", "cell": {"a": 4.801, "c": 4.879}, "sites": [["Ta", "1a", 0, 0, 0], ["V", "1d", 0, 0, 0.5], ["V", "4k", 0.2512, 0.5, 0.2536], ["Rh", "2g", 0, 0.5, 0.7445]]}}, "notes_on_the_results": {"notes": ["No lower state came from starting with parallel or opposed spins."]}, "run_times": {"relaxation_and_ground_state": ["The learned potential PET-OMat, first guess at the structure, which DFT may not use (8 atoms): 12 s on 4 vCPUs (AMD EPYC).", "r²SCAN single point, 13 runs: from 11 s (8 atoms, 288 k-points, light settings) to 97 s (16 atoms, 144 k-points, spin-polarised, light settings) on 4 vCPUs (Intel Xeon), summing to 7.5 min.", "r²SCAN single point, 3 runs (16 atoms, 144 k-points, spin-polarised, light settings): 11 to 20 s each on 16 vCPUs, summing to 45 s.", "r²SCAN relaxation (8 atoms, 320 k-points, 6 steps): 60 s on 4 vCPUs (Intel Xeon).", "r²SCAN single point with band energies (8 atoms, 392 k-points, bands at 193 k-points): 38 s on 4 vCPUs (Intel Xeon).", "r²SCAN single point with density of states (8 atoms, 216 k-points, 1,728-point k-mesh for the density of states): 25 s on 4 vCPUs (Intel Xeon).", "r²SCAN+SOC single point with density of states (8 atoms, 216 k-points, 1,728-point k-mesh for the density of states): 20 s on 16 vCPUs (AMD EPYC).", "Together these used 56 vCPU-minutes."]}}